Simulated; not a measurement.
{"formula": "La2CoFeO6", "space_group": "R-3", "property": "infrared spectrum", "method": {"name": "r²SCAN+U (U = 2.3 eV on Co and 2.5 eV on Fe), from the harmonic vibrations at Γ and the Born charges, with those charges from Berry phases, and with the electronic permittivity in HSE06", "program": "dft", "known_error": "In our tests of r²SCAN on 200 measured infrared and Raman lines of 41 crystals, half of the frequencies were within 1.6% and nine in ten within 7%, soft ones worst, but no intensity was compared with a measurement; none of those tests was on a magnet."}, "notes": ["In our tests HSE06's electronic permittivity was 5% below the measured one in MnO, and 7 to 25% below PBEsol+U's in four oxides.", "By symmetry, the optical modes are 4Ag + 4Eg, seen in Raman spectra alone; and 5Au + 5Eu, seen in infrared spectra alone.", "Only a few kinds of bond are examined in naming a mode's motion, so it may also stretch others.", "The magnetic order has less symmetry than the atoms, and the modes are averaged over its domains, so any splitting that it causes is left out.", "The lines are at their harmonic, transverse frequencies. Stability away from Γ wasn't calculated. Intensities are areas, averaged over directions and for a mole of the formula as it's written. A relative one has the largest as 100, and is null where symmetry forbids the line. Brackets give the direction of the field that is absorbed. Only the main shares of the kinetic energy are given.", "The remaining notes are on the crystal's structure and ground state.", "In our tests on oxides, the gap in r²SCAN with a U missed measured ones by 0.5 eV on average, and was about as often too wide as too narrow.", "r²SCAN+U can choose the wrong magnetic order, or give one to a crystal that really has none."], "structure": {"cell": {"a": 5.506, "c": 13.234}, "sites": [["La", "6c", 0, 0, 0.2491], ["Co", "3a", 0, 0, 0], ["Fe", "3b", 0, 0, 0.5], ["O", "18f", 0.0061, 0.4447, 0.7491]], "relaxed_in": "r²SCAN+U (U = 2.3 eV on Co and 2.5 eV on Fe)", "starting_structure": "a calculated one from the Open Quantum Materials Database"}, "values": {"infrared_active_lines": 10, "strongest_line_cm-1": 404, "its_intensity_km_per_mol": 2238, "total_intensity_km_per_mol": 10237, "highest_polar_longitudinal_frequency_cm-1": 689, "lines": [{"frequency_cm-1": 54, "symmetry": "Eg", "relative_intensity": null, "raman_active": true, "kinetic_energy": "O 84%, La 16%"}, {"frequency_cm-1": 122, "symmetry": "Ag", "relative_intensity": null, "raman_active": true, "kinetic_energy": "La 99%"}, {"frequency_cm-1": 130, "symmetry": "Au (∥ c)", "relative_intensity": 35, "raman_active": false, "kinetic_energy": "La 42%, O 36%"}, {"frequency_cm-1": 165, "symmetry": "Eg", "relative_intensity": null, "raman_active": true, "kinetic_energy": "La 84%, O 16%"}, {"frequency_cm-1": 166, "symmetry": "Eu (⊥ c)", "relative_intensity": 55, "raman_active": false, "kinetic_energy": "La 40%, O 31%, Co 17%"}, {"frequency_cm-1": 265, "symmetry": "Eu (⊥ c)", "relative_intensity": 10, "raman_active": false, "kinetic_energy": "O 78%, Fe 18%"}, {"frequency_cm-1": 267, "symmetry": "Ag", "relative_intensity": null, "raman_active": true, "kinetic_energy": "O 100%"}, {"frequency_cm-1": 291, "symmetry": "Au (∥ c)", "relative_intensity": 38, "raman_active": false, "kinetic_energy": "Fe 74%, O 24%"}, {"frequency_cm-1": 309, "symmetry": "Eu (⊥ c)", "relative_intensity": 79, "raman_active": false, "kinetic_energy": "Fe 57%, O 31%"}, {"frequency_cm-1": 374, "symmetry": "Ag", "relative_intensity": null, "raman_active": true, "kinetic_energy": "O 99%"}, {"frequency_cm-1": 375, "symmetry": "Au (∥ c)", "relative_intensity": 10, "raman_active": false, "kinetic_energy": "Co 60%, O 34%"}, {"frequency_cm-1": 398, "symmetry": "Au (∥ c)", "relative_intensity": 0, "raman_active": false, "kinetic_energy": "O 100%"}, {"frequency_cm-1": 404, "symmetry": "Eu (⊥ c)", "relative_intensity": 100, "raman_active": false, "kinetic_energy": "Co 51%, O 47%"}, {"frequency_cm-1": 424, "symmetry": "Eg", "relative_intensity": null, "raman_active": true, "kinetic_energy": "O 100%"}, {"frequency_cm-1": 511, "symmetry": "Eg", "relative_intensity": null, "raman_active": true, "kinetic_energy": "O 100%", "motion": "stretches Co–O and Fe–O"}, {"frequency_cm-1": 547, "symmetry": "Au (∥ c)", "relative_intensity": 55, "raman_active": false, "kinetic_energy": "O 87%", "motion": "stretches Co–O and Fe–O"}, {"frequency_cm-1": 571, "symmetry": "Eu (⊥ c)", "relative_intensity": 76, "raman_active": false, "kinetic_energy": "O 93%", "motion": "stretches Co–O and Fe–O"}, {"frequency_cm-1": 676, "symmetry": "Ag", "relative_intensity": null, "raman_active": true, "kinetic_energy": "O 100%", "motion": "stretches Co–O and Fe–O"}]}, "ground_state": {"method": "r²SCAN+U", "program": "dft", "energy_above_hull_meV_per_atom": 0, "magnetic_order": "ferromagnetic"}, "notes_on_the_results": {"notes": ["The Born charges, as means over directions and each element's atoms, are 4.32 for La, 2.75 for Co, 4.41 for Fe and −2.63 for O. A line's dipole needn't follow from the mean Born charges, since their principal values run from −3.51 to −2.03 for O."]}, "run_times": {"this_property": ["r²SCAN+U finite-difference Γ-point phonons with their ground state (10 atoms, 5×5×5 k-mesh, spin-polarised): 4.5 min on 16 vCPUs (AMD EPYC).", "r²SCAN+U single point with Berry-phase polarisation, 31 runs (10 atoms, 6×6×6 k-mesh, spin-polarised): 13 to 35 s each on 16 vCPUs, summing to 13 min.", "HSE06 single point (10 atoms, 48 k-points, spin-polarised): 5.7 min on 16 vCPUs (AMD EPYC).", "HSE06 DFPT permittivity and Born charges with their ground state (10 atoms, 48 k-points, further k-points of its own for the field's response, spin-polarised): 8.7 min on 16 vCPUs (AMD EPYC).", "Together these used 8.7 vCPU-hours."]}}